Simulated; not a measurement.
{"formula": "Ag6NbF12", "space_group": "R-3", "property": "magnetic ground state among collinear orders", "method": {"name": "r²SCAN", "program": "dft", "known_error": "On oxides and halides that come out as metals without a U in our tests, it told rightly whether a magnet has a net moment or is an antiferromagnet in 25 of 44, and gave moments to 32 of 38 that have no magnetic order. Its competing phases and elements may have used one too. Put on one zero, their energies agreed within 0.13 meV per atom in nine of ten, but about one magnetic run in fifty ended in another state."}, "notes": ["The moments are spins alone, and a site's is that within a sphere whose radius is about 0.4 of its atom's shortest bond.", "A label such as F1 counts that element's sites, in the structure's order.", "Without a U, r²SCAN can turn an insulating oxide or halide with moments into a metal.", "r²SCAN can give a metal moments that are too large, or that the real one lacks, and can choose the wrong order."], "caution": "Some of these results are doubtful; see the notes after them.", "values": {"magnetic_order": "ferromagnetic", "kind_of_order_is_decided_in_this_method": false, "net_moment_μB_per_formula_unit": 1.0, "magnetisation_T": 0.039, "site_moments_μB": {"Ag": 0.11, "F1": 0.05}, "spin_polarisation_at_fermi_level_percent": -89, "whole_band_gap_of_the_insulating_spin_eV": 1.84, "list_of_orders": [{"order": "parallel spins", "energy_meV_per_magnetic_atom": 0}, {"order": "no moments", "energy_meV_per_magnetic_atom": 4.6}]}, "structure": {"cell": {"a": 10.246, "c": 9.938}, "sites": [["Ag", "18f", 0.0298, 0.2395, 0.6383], ["Nb", "3a", 0, 0, 0], ["F", "18f", 0.0146, 0.2304, 0.3933], ["F", "18f", 0.057, 0.1732, 0.8903]], "relaxed_in": "r²SCAN", "starting_structure": "a calculated one from the Alexandria database"}, "ground_state": {"method": "r²SCAN", "program": "dft", "energy_above_hull_meV_per_atom": 39}, "notes_on_the_results": {"notes": ["By their coarse meshes of k-points, the list's energies can be several meV off.", "The polarisation is averaged over about 0.1 eV, and is negative since it favours the minority spin.", "The magnetic order is undecided, since a rougher run with opposed spins, which are slight within the atomic spheres, ended near or below parallel spins and wasn't followed up. The values are for the lowest of the other states.", "No state is clearly lower than this one, of those found from eight collinear starts. The list's distances and energies, per Ag, are from rougher runs with fewer k-points, on the structure relaxed from parallel spins. With the two compared states relaxed and with the full k-points, the best other state lies 4.5 meV per Ag higher. One rougher run, whose opposed spins are slight within the atomic spheres, ended 1.4 meV per Ag above parallel spins, and isn't counted among the other states. So their lead may be smaller.", "The ground state's Fermi level lies about 0.2 eV below a gap of about 1.6 eV, with 1 hole between them for every 19 atoms. It is a half-metal, with its gap in the majority spin. The polarisation's average reaches an edge of that gap, so the polarisation isn't a half-metal's 100% in the other spin, and the crystal may only be near one."]}}